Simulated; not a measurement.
{"formula": "NaBeSb", "space_group": "P6_3/mmc", "property": "Seebeck coefficient against doping and temperature", "of": {"carriers": "holes"}, "method": {"name": "Boltzmann equation at a constant relaxation time, on r²SCAN's bands with spin–orbit coupling", "program": "Our DFT code and BoltzTraP2 26.3.1", "known_error": "In our only tests with gaps over 1 eV in r²SCAN, on three oxides and TiCoSb, whose gaps reach 2.2 eV, it fell short of all 14 measured coefficients, typically by a third. Our checks add no k-points between the lines that a note describes, so a value can occasionally be off by several times what they show, above all where many bands cross near an edge, as in a supercell."}, "notes": ["Each mass is that of one parabolic band with as many holes and the same conductivity or Seebeck coefficient. Those are of the holes alone, and count the undoped crystal's own among them.", "While one sign of carrier conducts, the coefficient depends on how the relaxation time changes with energy, and not on its length. The second set of values has scattering in proportion to the density of states, which in doped crystals missed measurements by more, nearly always falling short, and sometimes had the wrong sign.", "Doping only moves the Fermi level in the static crystal's bands, which is crude at 10²¹ per cm³. Phonon drag and polarons are left out, and whether the crystal can be so doped or so heated isn't calculated.", "The remaining notes are on the crystal's structure and ground state.", "The gap in r²SCAN is typically 20 to 30% too narrow, by our tests.", "With spin–orbit coupling a gap in r²SCAN is usually too narrow, so it needn't be nearer the real one than the gap without."], "caution": "Some of these results are doubtful; see the notes after them.", "values": {"net_doping_per_cm3": [1e+18, 1e+19, 1e+20, 1e+21], "seebeck_coefficient_microvolt_per_K": {"300 K": [416, 226, 84, 28], "600 K": [519, 324, 150, 57], "900 K": [520, 385, 202, 90]}, "seebeck_coefficient_with_scattering_by_density_of_states_microvolt_per_K": {"300 K": [361, 172, 36, 7], "600 K": [451, 256, 89, 15], "900 K": [497, 313, 133, 23]}, "seebeck_coefficient_by_axis_microvolt_per_K": {"a": {"300 K": [416, 226, 85, 28], "600 K": [519, 324, 151, 56], "900 K": [540, 385, 202, 86]}, "c": {"300 K": [415, 224, null, null], "600 K": [null, null, null, null], "900 K": [null, null, null, null]}}, "conductivity_over_relaxation_time_1e18_per_ohm_m_s": {"300 K": [0.091, 0.89, 7.7, 47], "600 K": [0.079, 0.78, 7.1, 48], "900 K": [0.077, 0.7, 6.5, 48]}, "conductivity_over_relaxation_time_by_axis_1e18_per_ohm_m_s": {"a": {"300 K": [0.13, 1.3, 11, 70], "600 K": [0.12, 1.1, 10, 71], "900 K": [0.11, 1.0, 9.6, 70]}, "c": {"300 K": [0.0064, 0.063, null, null], "600 K": [null, null, null, null], "900 K": [0.0074, null, null, null]}}, "undoped_seebeck_coefficient_microvolt_per_K": {"600 K": null, "900 K": null}, "undoped_seebeck_coefficient_with_scattering_by_density_of_states_microvolt_per_K": {"600 K": 753, "900 K": 496}, "undoped_seebeck_coefficient_by_axis_microvolt_per_K": {"a": {"600 K": 365, "900 K": 222}, "c": {"600 K": null, "900 K": -748}}, "undoped_conductivity_over_relaxation_time_1e18_per_ohm_m_s": {"600 K": 0.00059, "900 K": 0.029}, "undoped_conductivity_over_relaxation_time_by_axis_1e18_per_ohm_m_s": {"a": {"600 K": 0.00075, "900 K": 0.037}, "c": {"600 K": null, "900 K": 0.014}}, "undoped_carriers_of_each_sign_per_cm3": {"600 K": 4600000000000000.0, "900 K": 2.5e+17}, "fermi_level_below_the_valence_band_top_eV": {"300 K": [-0.06, 0.01, 0.12, 0.44], "600 K": [-0.18, -0.06, 0.1, 0.43], "900 K": [-0.32, -0.15, 0.06, 0.41]}, "conductivity_mass_in_electron_masses": {"300 K": [0.31, 0.32, 0.37, 0.59], "600 K": [0.36, 0.36, 0.4, 0.59], "900 K": [0.4, 0.41, 0.43, 0.59]}, "seebeck_mass_in_electron_masses": {"300 K": [0.55, 0.56, 0.64, 0.93], "600 K": [0.61, 0.61, 0.66, 0.97], "900 K": [0.66, 0.67, 0.7, 1.1]}, "highest_power_factor_over_relaxation_time_1e10_W_per_m_K2_s": {"300 K": 5.6, "600 K": 16, "900 K": 38}, "doping_at_that_power_factor_per_cm3": {"300 K": 5e+19, "600 K": 1e+20, "900 K": 1e+21}, "seebeck_coefficient_at_that_power_factor_microvolt_per_K": {"300 K": 121, "600 K": 136, "900 K": 90}, "with_a_coefficient_of_at_least_100_microvolt_per_K": {"highest_power_factor_over_relaxation_time_1e10_W_per_m_K2_s": {"900 K": 32}, "doping_at_that_power_factor_per_cm3": {"900 K": 6e+20}, "seebeck_coefficient_at_that_power_factor_microvolt_per_K": {"900 K": 100}}, "gap_of_these_bands_eV": 1.02}, "structure": {"cell": {"a": 4.153, "c": 9.283}, "sites": [["Na", "2a", 0, 0, 0], ["Be", "2c", "1/3", "2/3", 0.25], ["Sb", "2d", "1/3", "2/3", 0.75]], "relaxed_in": "r²SCAN", "starting_structure": "a measured one from the Crystallography Open Database"}, "ground_state": {"method": "r²SCAN", "program": "our DFT code", "energy_above_hull_meV_per_atom": 3, "magnetic_order": "none"}, "notes_on_the_results": {"notes": ["The undoped crystal's own electrons and holes change the coefficient by 10 μV/K or more up to 10¹⁸ per cm³ at 900 K, and the second set's often at heavier doping and lower temperature too. Those values hang on the gap, and on giving electrons and holes the same relaxation time. r²SCAN usually makes a gap too narrow. HSE06 gives these bands a gap of 1.27 eV.", "The bands have a gap of 1.02 eV, against a gap of 1.21 eV without spin–orbit coupling.", "Within 0.3 eV of their top, the valence bands have maxima at Γ (one valley).", "The sums count the calculated bands' states within 1.2 eV of the band edges, with BoltzTraP2's limit on the Fermi function's argument (fd._FD_XMAX) set to 60. For the second set, our script finds the mean squared velocity at each energy in bins of 0.005 meV, on up to eight randomly shifted k-meshes.", "BoltzTraP2 interpolated the bands from 848 k-points that symmetry leaves distinct, and misses further points near the edges by about 1 meV. The crystal's lattice planes lie up to 9.3 Å apart, so each k-point near a band edge was put on a line of 16 across the zone, at right angles to those planes. As a check, the sums were repeated with lines of half as many, and with a Fourier series that is smoother from one line to the next, each time with other random shifts. That changes the given tables of Seebeck coefficients and conductivities by 5% or less, with a coefficient's size taken as at least 86 μV/K and at most 500. Any that it changes by over 5%, or doesn't give, is null, as is an axis's coefficient wherever its conductivity is. So is any mass or power factor that rests on one, or itself changes by over 10%, or whose best doping isn't settled.", "The undoped values hang on the gap, and the coefficient above all on the assumption that electrons and holes have the same relaxation time. At 600 K they hold only for a perfect crystal, since a real one's defects can outnumber so few carriers. At 300 K so few carriers cross the gap that they aren't given.", "The values without an axis are for grains of all orientations side by side. It can conduct under 5% as well along c as it does at best, so the coefficient there is of little use, and a few carriers of the other sign can set it.", "The highest power factor is sought among the dopings of 10¹⁷ to 10²¹ per cm³ that give the coefficient the carriers' own sign, and leave the Fermi level within 0.5 eV of the gap. At 900 K it is still rising at one of those limits. At 900 K its coefficient is under 100 μV/K in size, so the carriers' own conduction of heat would leave a poor thermoelectric.", "The remaining notes are on the crystal's structure and ground state.", "Only estimates put some other structures of this formula higher, so one may still be lower. They rest partly on a stored DFT result in VASP's r²SCAN+D3, shifted by a fit to the scale of our DFT code's r²SCAN, and partly on a structure that a learned potential relaxed, and DFT didn't."]}, "run_times": {"this_property": ["Our DFT code, r²SCAN+SOC single point with band energies, 4 runs (6 atoms, 108 k-points): from 5 s (bands at 42 k-points) to 12 s (bands at 169 k-points) on 16 vCPUs (AMD EPYC), summing to 32 s.", "Our DFT code, r²SCAN+SOC single point with band energies, 3 runs (6 atoms, 108 k-points): from 64 s to 80 s (both of those: bands at 175 k-points) on 4 vCPUs (Intel Xeon), summing to 3.5 min.", "BoltzTraP2, band interpolation and Boltzmann transport, 3 runs (6 atoms, 6 bands): from 25 s to 40 s (both of those: 848 irreducible k-points) on 4 vCPUs (AMD EPYC), summing to 1.7 min.", "BoltzTraP2, band interpolation and search for valleys (6 atoms, 6 bands, 330 irreducible k-points): 16 s on 4 vCPUs (AMD EPYC).", "Together these used 31 vCPU-minutes."]}}